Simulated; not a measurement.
{"formula": "GdC2", "space_group": "I4/mmm", "property": "relaxed structure and ground state", "method": {"name": "vdW-DF3-opt2", "program": "VASP 6.6.1", "in_general": "The crystal is relaxed with density functional theory in VASP, a plane-wave PAW code, using vdW-DF3-opt2, a nonlocal van der Waals functional, with spin. DFT starts from a learned potential's guess (PET-MAD or PET-OMat) where that lies near the starting structure, and from the starting structure too where the guess goes far. A few collinear magnetic orders are tried wherever a moment survives, and the relaxation keeps the starting symmetry unless such an order lowers it. All this is at 0 K, for perfectly ordered crystals, without zero-point energy, spin–orbit coupling or a Hubbard U. VASP gives the energies, forces and stresses, and our own optimiser moves the atoms and the cell, with the stress corrected for the finite cutoff."}, "values": {"volume_Å3_per_atom": 14.26, "density_g_per_cm3": 7.03, "formation_energy_eV_per_atom": -0.275, "band_gap_eV": 0.0, "magnetic_order": "antiferromagnetic", "net_spin_moment_μB_per_formula_unit": 0.0, "largest_atomic_spin_moment_μB": 6.81}, "structure": {"cell": {"a": 3.701, "c": 6.249}, "sites": [["Gd", "2a", 0, 0, 0], ["C", "4e", 0, 0, 0.3962]], "relaxed_in": "vdW-DF3-opt2", "starting_structure": "a calculated one from the Materials Project", "before_relaxation": {"space_group": "I4/mmm", "cell": {"a": 3.723, "c": 6.265}, "sites": [["Gd", "2a", 0, 0, 0], ["C", "4e", 0, 0, 0.3968]]}}, "notes_on_the_results": {"notes": ["Relaxed GdC₂: space group I4/mmm, 3 atoms in the primitive cell, 14.26 Å³ per atom, 7.03 g/cm³", "Neighbours: Gd has 10 C (2 at 2.48 and 8 at 2.70 Å) and 4 Gd at 3.70 Å. C has 1 C at 1.30 Å and 5 Gd (1 at 2.48 and 4 at 2.70 Å).", "Formation energy: −0.275 eV per atom, from hcp Gd (space group P6_3/mmc, antiferromagnetic in vdW-DF3-opt2, unlike the real metal) and graphite (space group P6_3/mmc).", "Magnetism: antiferromagnetic, with no net moment. Spins are parallel out to 3.70 Å, and opposed in all of the Gd–Gd pairs at 4.08 Å and in none at 5.23 Å. The spins form alternating (001) layers, 3.1 Å apart. The moments within atomic spheres, whose radii are about 0.4 of each atom's shortest bond and so grow with it, are Gd ±6.81 μB.", "This is the lowest state found from seven collinear starts. On the structure relaxed from parallel spins, rougher runs with fewer k-points give the states these energies in meV per Gd, by the share of Gd–Gd pairs that are opposed: this order (none at 3.70 Å, all at 4.08 Å and none at 6.25 Å), −15.1; half at 3.70 Å, half at 4.08 Å and all at 6.25 Å, −7.6; half at 3.70 Å, half at 4.08 Å and none at 6.25 Å, −5.2; none at 3.70 Å, half at 4.08 Å and all at 6.25 Å, −1.1; all at 3.70 Å, half at 4.08 Å and none at 6.25 Å, −0.6; parallel, 0. With each relaxed and with the full k-points, this state lies 14.4 meV per Gd below parallel spins. The list leaves out further states, from +2.7 up.", "Band gap (vdW-DF3-opt2): none, so it is a metal. The density of states at the Fermi level, averaged over about 0.1 eV, is 0.33 per eV per atom."]}, "run_times": {"this_calculation": ["VASP, vdW-DF3-opt2 single point, 9 runs (spin-polarised): from 22 s (3 atoms, 5×5×5 k-mesh, light settings) to 2.9 min (12 atoms, 144 k-points, light settings) on 16 vCPUs, summing to 13 min.", "The learned potential PET-OMat, finite-difference Hessian to precondition DFT's relaxation, 3 runs: from 8 s (3 atoms) to 9 s (6 atoms) on 4 vCPUs (Intel Xeon), summing to 26 s.", "VASP, vdW-DF3-opt2 relaxation, 3 runs (spin-polarised, 3 steps): from 79 s (3 atoms, 432 k-points) to 6.7 min (6 atoms, 1,200 k-points) on 16 vCPUs, summing to 12 min.", "VASP, vdW-DF3-opt2 single point with band energies (6 atoms, 1,200 k-points, bands at 144 k-points, spin-polarised): 2.8 min on 16 vCPUs (Intel Xeon).", "Together these used 7.7 vCPU-hours."]}}